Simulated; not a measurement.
{"formula": "Sc6GeSe2S3", "space_group": "C2/m", "property": "band gap", "method": {"name": "HSE06, without phonons or spin–orbit coupling", "program": "dft", "known_error": "In our tests HSE06 closed several narrow gaps, of up to 0.3 eV, and an optical one of 0.75 eV. A zero can also be false where the real crystal has a lower symmetry."}, "notes": ["The calculation keeps the crystal's symmetry, so it could miss a gap that needs orbitals or charges to order, or atoms to pair."], "structure": {"cell": {"a": 6.552, "b": 11.351, "c": 6.547, "beta": 109.47}, "sites": [["Sc", "4i", 0.2336, 0, 0.7381], ["Sc", "8j", 0.2475, 0.1602, 0.2627], ["Ge", "2a", 0, 0, 0], ["Se", "4g", 0, 0.3334, 0], ["S", "2d", 0, 0.5, 0.5], ["S", "4h", 0, 0.1701, 0.5]], "relaxed_in": "r²SCAN", "starting_structure": "a calculated one from the Alexandria database"}, "values": {"band_gap_eV": 0.0}, "ground_state": {"method": "r²SCAN", "program": "dft", "energy_above_hull_meV_per_atom": 22, "band_gap_eV": 0.0, "magnetic_order": "none"}, "run_times": {"this_property": ["HSE06 single point with band energies (12 atoms, 4×4×4 k-mesh, bands at 7 k-points): 30 s on 16 vCPUs (AMD EPYC)."]}}